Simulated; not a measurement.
{"formula": "Na2CaSnAs2", "space_group": "Pmc2_1", "property": "relaxed structure and formation energy", "method": {"name": "r²SCAN+rVV10", "program": "dft"}, "notes": ["A learned potential took the relaxation's first steps, and DFT finished it. No distortion of lower symmetry was looked for, except any that an order of spins or orbitals brings, so the crystal may be unstable against one.", "The values with spin–orbit coupling rest on a further run, with no atom moved. All the others leave it out.", "The hull is built from a list of measured and predicted phases of these elements, in the same method. Most of those were relaxed by a learned potential and then loosely by DFT, which in a few left the potential's cell as it was.", "A label such as Na1 counts that element's sites, in the structure's order.", "Our list of phases has no other structure of this formula, so none was compared."], "caution": "Some of these results are doubtful; see the notes after them.", "structure": {"cell": {"a": 4.077, "b": 8.632, "c": 8.574}, "sites": [["Na", "2a", 0, 0.2042, 0], ["Na", "2b", 0.5, 0.0921, 0.2877], ["Ca", "2a", 0, 0.4369, 0.3949], ["Sn", "2b", 0.5, 0.2616, 0.7038], ["As", "2a", 0, 0.1282, 0.5365], ["As", "2b", 0.5, 0.4362, 0.1265]], "relaxed_in": "r²SCAN+rVV10", "before_relaxation": {"source": "a calculated one from the Alexandria database", "space_group": "Pmc2_1", "cell": {"a": 4.136, "b": 8.774, "c": 8.63}, "sites": [["Na", "2a", 0, 0.2028, 0], ["Na", "2b", 0.5, 0.0913, 0.288], ["Ca", "2a", 0, 0.4348, 0.3929], ["Sn", "2b", 0.5, 0.264, 0.7044], ["As", "2a", 0, 0.1291, 0.5366], ["As", "2b", 0.5, 0.4357, 0.1217]]}}, "values": {"formation_energy_eV_per_atom": -0.708, "energy_above_hull_meV_per_atom": 37, "cohesive_energy_eV_per_atom": 3.05, "band_gap_eV": 0.49, "gap_is_direct": false, "least_direct_gap_eV": 0.76, "density_g_per_cm3": 3.9, "volume_Å3_per_atom": 25.14, "magnetic_order": "none", "formation_energy_with_spin_orbit_eV_per_atom": -0.707, "band_gap_with_spin_orbit_eV": 0.47, "least_direct_gap_with_spin_orbit_eV": 0.74, "dimensions_of_bonding": 3, "is_polar": true, "nearest_neighbours_Å": {"Sn–As": 2.69, "Na–As": 2.89, "Ca–As": 2.93}, "neighbours": {"Na1": "3 As (1 at 2.89 and 2 at 3.06 Å), 1 Ca at 3.23 Å and 2 Sn at 3.29 Å", "Na2": "5 As (2 at 2.97, 1 at 3.28 and 2 at 3.52 Å), 1 Sn at 3.14 Å and 2 Na at 3.34 Å", "Ca": "5 As (1 at 2.93, 2 at 3.05 and 2 at 3.07 Å) [CaAs₅ square pyramid]", "Sn": "3 As (1 at 2.69 and 2 at 2.75 Å) and 3 Na (1 at 3.14 and 2 at 3.29 Å)", "As1": "2 Sn at 2.75 Å, 5 Na (1 at 2.89, 2 at 2.97 and 2 at 3.52 Å) and 1 Ca at 2.93 Å", "As2": "1 Sn at 2.69 Å, 4 Ca (2 at 3.05 and 2 at 3.07 Å) and 3 Na (2 at 3.06 and 1 at 3.28 Å)"}, "shortest_distances_of_other_pairs_Å": {"Ca–Sn": 3.67}, "lowest_mixture_of_other_formulas": [{"formula": "Na4Ca2SnAs4", "space_group": "Cc", "share_of_atoms": 0.59, "formation_energy_eV_per_atom": -0.809, "structure_is_by_analogy": true}, {"formula": "CaSnAs", "space_group": "P4/nmm", "share_of_atoms": 0.178, "formation_energy_eV_per_atom": -0.88, "structure_is_from": "Alexandria"}, {"formula": "Na5SnAs3", "space_group": "P2_1/c", "share_of_atoms": 0.178, "formation_energy_eV_per_atom": -0.55, "structure_is_from": "the Materials Project"}, {"formula": "Na7Sn12", "space_group": "P-1", "share_of_atoms": 0.054, "formation_energy_eV_per_atom": -0.226, "structure_is_from": "the Materials Project"}], "energy_above_that_mixture_meV_per_atom": 37}, "notes_on_the_results": {"notes": ["With a gap as narrow as this crystal's, r²SCAN+rVV10 can put the wrong valley lowest, as it does in Ge.", "Through its 3 As, Na1 shares edges with 2 Na and 2 Ca, and corners with 4 Na (Na–As–Na 79 to 84°), 5 Ca and 4 Sn. Through its 5 As, Na2 shares edges with 6 Na, 2 Ca and 2 Sn, and corners with 6 Na (Na–As–Na 79 to 141°), 4 Ca and 5 Sn. Through its 5 As, Ca shares edges with 4 Na, 4 Ca and 2 Sn, and corners with 9 Na, 4 Ca (Ca–As–Ca 158°) and 2 Sn. Through its 3 As, Sn shares edges with 2 Na and 2 Ca, and corners with 9 Na, 2 Ca and 2 Sn (Sn–As–Sn 96°).", "The formation energy is relative to bcc Na, fcc Ca, grey Sn and grey As.", "No moments survive from a start with parallel spins.", "The band gap is indirect, from Γ to a point near k = (0.39, 0.48, 0). The least direct gap lies at a point near k = (0, 0.12, 0.11). Here k is in the reciprocal axes of the conventional cell.", "In r²SCAN+rVV10, a gap as narrow as this crystal's is often half the real one, or less."], "on_the_method": {"known_error": "On compounds with a large volume per atom in our tests, it missed measured formation enthalpies by 0.06 eV per atom and volumes by 1.7% on average. Its competing phases and elements may have used any of our builds. Put on one zero, their energies agreed within 0.13 meV per atom in nine of ten, but about one magnetic run in fifty ended in another state."}}, "run_times": {"relaxation_and_ground_state": ["The learned potential PET-MAD, first guess at the structure, which DFT may not use (12 atoms): 11 s on 4 vCPUs (Intel Xeon).", "r²SCAN+rVV10 single point, 3 runs (12 atoms): from 14 s (40 k-points) to 28 s (126 k-points) on 4 vCPUs (Intel Xeon), summing to 66 s.", "r²SCAN+rVV10 relaxation (12 atoms, 72 k-points, 6 steps): 18 s on 16 vCPUs (Intel Xeon).", "r²SCAN+rVV10 single point with band energies, 3 runs (12 atoms, 72 k-points): from 12 s (bands at 31 k-points) to 28 s (bands at 112 k-points) on 16 vCPUs (Intel Xeon), summing to 57 s.", "r²SCAN+rVV10+SOC single point with band energies (12 atoms, 40 k-points, bands at 16 k-points): 30 s on 16 vCPUs (Intel Xeon).", "Together these used 33 vCPU-minutes."]}}